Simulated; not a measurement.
{"material": "amorphous Ta₆₅Zr₂₇Si₈ oxide", "nominal_atomic_percent": {"O": 69.92, "Si": 2.41, "Ta": 19.55, "Zr": 8.12}, "how_its_cells_were_made": "The learned potential PET-MAD-S 1.6 cooled 6 melts of about 102 atoms (starting temperature 4100 to 4500 K) at 91 to 99 K/ps, with its pressure corrected to DFT's, to 45% of their starting temperature, and then to 300 K in a few ps. VASP, in r²SCAN+rVV10 without spin, then relaxed each glass's atoms and volume at 0 K. Springs kept the hot anions from pairing. So fast a quench leaves more disorder than a real glass has, and the composition may really crystallise or unmix.", "cell": "Number 2 of 6. One cell's values scatter about the glass's.", "atoms_in_the_cell": {"O": 72, "Si": 3, "Ta": 20, "Zr": 8}, "structure": {"method": "A learned potential's quench, last relaxed in r²SCAN+rVV10 by our DFT code.", "cubic_cell_side_angstrom": 11.055, "positions_angstrom": {"O": [[5.52, 10.53, 1.24], [1.47, 2.74, 10.83], [5.97, 6.15, 9.29], [7.67, 1.93, 1.12], [7.81, 7.87, 7.8], [10.36, 4.31, 2.63], [3.86, 5.74, 3.84], [10.58, 0.59, 4.49], [2.32, 7.78, 9.65], [1.21, 10.25, 10.16], [4.77, 9.83, 3.45], [10.2, 9.07, 2.03], [3.83, 3.46, 4.7], [8.25, 5.07, 7.91], [8.54, 6.59, 10.36], [9.8, 1.14, 10.63], [5.84, 9.09, 9.23], [3.19, 9.78, 8.38], [4.0, 6.08, 10.99], [2.51, 8.11, 1.94], [3.83, 6.42, 7.81], [1.64, 2.01, 4.06], [9.94, 10.33, 7.91], [2.23, 4.98, 9.54], [8.54, 2.06, 3.66], [7.94, 7.59, 2.44], [1.5, 5.91, 1.3], [10.75, 6.39, 9.1], [5.01, 0.87, 6.77], [1.35, 4.46, 4.66], [0.93, 10.37, 6.05], [4.53, 4.03, 7.56], [10.93, 6.85, 3.88], [0.04, 2.49, 6.07], [0.27, 1.25, 8.37], [4.44, 8.86, 6.31], [1.07, 8.98, 3.8], [8.51, 3.31, 10.09], [3.23, 0.0, 5.05], [2.49, 7.13, 5.72], [3.7, 9.68, 10.91], [9.59, 9.08, 5.57], [5.02, 7.92, 1.89], [9.57, 4.35, 5.11], [6.99, 10.23, 6.52], [7.61, 10.49, 2.55], [5.71, 2.59, 2.95], [7.41, 0.54, 10.1], [6.91, 3.03, 5.58], [9.95, 6.55, 1.62], [2.43, 3.79, 2.34], [10.64, 3.98, 8.18], [9.52, 9.39, 10.38], [2.44, 10.84, 2.26], [1.15, 8.32, 7.46], [5.32, 5.05, 1.94], [0.26, 7.87, 0.24], [10.84, 4.71, 10.87], [7.36, 4.86, 3.68], [10.85, 6.31, 6.41], [6.32, 0.61, 4.58], [5.62, 5.35, 5.54], [1.95, 4.35, 7.09], [6.68, 2.14, 8.09], [4.7, 3.43, 9.94], [7.25, 8.64, 0.23], [8.23, 6.74, 5.29], [0.1, 2.11, 2.02], [6.64, 8.7, 4.5], [2.86, 1.94, 8.14], [4.78, 0.8, 9.71], [8.83, 1.13, 6.48]], "Si": [[2.54, 9.42, 9.8], [2.39, 3.4, 3.93], [8.32, 1.8, 10.71]], "Ta": [[10.67, 0.6, 6.58], [3.71, 9.64, 1.82], [6.99, 1.34, 6.4], [7.9, 8.6, 6.0], [9.37, 4.92, 9.4], [7.12, 1.32, 2.85], [4.23, 5.16, 9.4], [10.54, 10.78, 9.6], [0.54, 7.74, 2.29], [7.04, 7.6, 9.48], [6.57, 8.91, 2.61], [5.84, 10.57, 10.4], [1.03, 6.37, 10.35], [9.15, 8.11, 0.75], [3.0, 8.09, 7.39], [0.19, 4.54, 6.34], [5.49, 4.38, 3.64], [0.76, 3.66, 1.27], [4.71, 2.25, 8.32], [4.9, 10.43, 5.38]], "Zr": [[1.39, 2.98, 8.86], [3.67, 6.24, 1.89], [10.45, 2.61, 3.96], [9.16, 5.82, 3.38], [1.44, 11.01, 4.1], [3.54, 5.28, 5.96], [7.56, 4.92, 5.99], [0.42, 8.12, 5.62]]}}, "density": {"method": "The volume that VASP's r²SCAN+rVV10 gave after the learned potential's quench.", "known_error": "It was 4% from the measured density (root mean square) in 45 oxide glasses and dense films.", "g_per_cm3": 6.86}, "thermal_conductivity": {"method": "Calculated by the harmonic theory of Allen and Feldman, in r²SCAN+rVV10 without spin, by our plane-wave PAW DFT code. That relaxed the cell's atoms again at its volume, to 0.003 eV/Å, and found its force constants by perturbation theory, at 500 eV and Γ. They were interpolated to 4×4×4 wavevectors, with the long-ranged forces of the Born charges. A mode's diffusivity sums its couplings to the others by the heat flux, and we gave that sum's delta function a Gaussian's standard deviation of 1.1 meV, which is four spacings of the lower half of the modes. The modes have Bose–Einstein statistics, and the structure is frozen at every temperature. Anharmonicity, the long free paths of sound waves, any electrons' heat and a film's interfaces are left out.", "known_error": "It usually reads low, and it failed its check on films. For about 55 bulk oxide glasses at room temperature, it gave a median 0.8 of the measured value, and 0.65 to 1.1 for eight in ten. About a quarter of those were measured as diffusivities, which we multiplied by our own heat capacities. For 19 oxide and nitride films the median was 0.8 too, but that range was 0.5 to 1.6, and it predicted the changes between one laboratory's films no better than assuming none. In–Zn and In–Ga–Zn oxides read 0.45 to 0.75, and no oxide of Hf or Zr could be checked. Other temperatures are nearly unchecked, and the cold values can be much lower still, as Si₃N₄'s was at 100 K.", "cautions": ["Some of these results are doubtful; see the notes after them."], "at_300_k_w_per_m_k": 0.807, "along_x_y_and_z_at_300_k_w_per_m_k": [0.821, 0.781, 0.82], "by_temperature_w_per_m_k": {"100 K": 0.402, "150 K": 0.553, "200 K": 0.665, "250 K": 0.747, "300 K": 0.807, "400 K": 0.886, "500 K": 0.932, "600 K": 0.96}, "notes_on_the_results": {"cautions": ["In this cell, some interpolated modes away from Γ are imaginary, and are left out."]}}, "dielectric_response": {"method": "Perturbation theory in r²SCAN+rVV10 by our DFT code, on a shifted 2×2×2 mesh, with the ions' part from the harmonic modes at Γ. One soft mode can dominate that part in a cell.", "known_error": "These weren't themselves checked against measurements. In 356 oxide cells both constants were a median 2% above those of a method in VASP, whose static constant erred by about 25% against measured oxides. That one was 1.6 to 1.8 times too high for five of nine films with much La or Zr, and only 0.4 to 0.6 of the four highest measured constants, those of Nb₂O₅, SrTa₂O₆, LaLuO₃ and a bismuth borate.", "electronic_dielectric_constant": 4.31, "static_dielectric_constant": 26.4, "mean_born_charges_e": {"O": -2.45, "Si": 3.92, "Ta": 6.02, "Zr": 5.49}}, "run_times": ["r²SCAN+rVV10 relaxation, perturbation theory with a field and Allen–Feldman sums in our DFT code (103 atoms): 428 s on 16 vCPUs (AMD EPYC)."]}